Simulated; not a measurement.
{"formula": "Ca2C2H", "space_group": "C2/c", "property": "optical response and colour of a metal", "method": {"name": "r²SCAN", "program": "dft", "known_error": "In our tests on 21 metals, its reflectance near 633 nm missed the measured one by 4 percentage points in the median, but by 19 to 28 in copper, TiN and AuAl₂, and in an earlier test by 38 in VN."}, "notes": ["The spectrum is that of independent particles, without local fields or spin–orbit coupling. The free electrons' damping isn't calculated, but taken as 0.1 eV. The transitions between bands are smeared by 0.1 eV, and their lifetimes, which would smooth peaks and dips, are left out.", "A reflectance is a flat surface's at normal incidence, and the colour is that of its mirror reflection in daylight. They and ε are means over polarisations. The film is free-standing and has that mean ε, and the sunlight is AM1.5G. The sphere is far smaller than the wavelength, and a value for a range is a mean over photon energy. The dip is the lowest clear local minimum from 390 to 750 nm, and its place is only rough.", "The lowest plasmon is taken as the first energy at which ε₁ rises through zero with an ε₂ under 2, or under 5 if that zero is sharp. The strongest peak of energy loss can lie far higher."], "values": {"unscreened_plasma_energy_of_free_electrons_eV": 1.72, "least_unscreened_plasma_energy_over_polarisations_eV": 1.56, "polarisation_of_plasmon_and_onset": "in the direction in which the crystal conducts best", "lowest_plasmon_eV": 1.74, "interband_onset_eV": null, "width_of_clear_window_above_plasmon_eV": 0.0, "reflectance_percent": {"450 nm": 11, "550 nm": 14, "633 nm": 12, "650 nm": 12}, "permittivity_at_633_nm": {"ε1": 1.8, "ε2": 2.2}, "dip_in_reflectance": {"wavelength_nm": 410, "reflectance_percent": 8}, "interband_ε2": {"0.5 eV": 16, "0.75 eV": 8.0, "1 eV": 9.4, "1.25 eV": 5.3, "1.5 eV": 3.1, "2 eV": 2.2, "3 eV": 1.4, "5 eV": 3.7}, "colour_CIELAB": {"L*": 44, "a*": -8, "b*": 7, "C*": 10}, "sunlight_absorbed_by_an_opaque_piece_percent": 73, "daylight_through_a_10_nm_film_percent": 77, "width_of_hyperbolic_range_eV": 0.0, "absorption_of_a_small_sphere_in_water_um2_per_um3": {"400 to 700 nm": 15, "700 to 1350 nm": 20}, "mean_interband_ε2_from_800_to_2500_nm": 7.5}, "structure": {"cell": {"a": 12.66, "b": 4.404, "c": 6.501, "beta": 108.54}, "sites": [["Ca", "8f", 0.1318, 0.1776, 0.0976], ["C", "8f", 0.2219, 0.3586, 0.5223], ["H", "4e", 0, 0.9591, 0.25]], "relaxed_in": "r²SCAN", "starting_structure": "a calculated one, made by putting other elements into a structure from the Materials Project or the Crystallography Open Database and relaxing it with the learned potential PET-OMat"}, "ground_state": {"method": "r²SCAN", "program": "dft", "energy_above_hull_meV_per_atom": 121, "magnetic_order": "none"}, "notes_on_the_results": {"notes": ["The free electrons' plasma energy is 1.72 eV (1.8 at 18° from c, 1.8 along b and 1.6 at 37° from a). The plasmon is given for light polarised in the direction in which the crystal conducts best. With the transitions between bands, the lowest plasmon lies at 1.74 eV, where that polarisation's ε₁ rises through zero and ε₂, with the free electrons' part, is 1.6.", "Up to 8 eV, the mean ε₂ of the transitions between bands has local peaks of 2.9 at 2.4 eV, 1.7 at 3.6 eV, 3.8 at 5.1 eV and 3.7 at 7.2 eV. For light polarised in the direction in which the crystal conducts best, the ε₂ of the transitions between bands is already over 1 at 0.3 eV, the lowest energy that is looked at, so no onset is given. But it falls under 1 higher up. Counting only energies below 5 eV, it stays there longest from 3.10 eV, and that stretch ends at 3.50 eV. It is over 1 at the plasmon, so no clear window, in which it would stay under 1, opens there.", "At 633 nm, by axis, ε is 0.97 + 0.84i nearly perpendicular to the ab plane, 1.1 + 3.5i along b and 3.3 + 2.2i at 6° from a. Depending on the polarisation, the reflectance runs from 3 to 21%, a contrast of 17 points by the unrounded values.", "Between 0.5 and 5 eV, a small sphere of it in water absorbs with its most prominent peak at 1.54 eV, where its cross-section for each volume is 29 μm² per μm³ and ε is −2.0 + 2.8i for the polarisation that absorbs most. The sphere's plasmon needs ε₁ near −3.5 and a small ε₂.", "From 1.27 eV to 1.81 eV, ε₁ is negative for one polarisation and positive for another, and that is the widest of several such stretches. But to count as hyperbolic it has to be larger in size than ε₂ in both, and no such range is 0.05 eV wide. Within that stretch it comes nearest at 1.60 eV, where ε is −1.7 + 2.2i at 6° from c and 1.8 + 2.3i nearly perpendicular to the bc plane.", "The remaining notes are on the crystal's structure and ground state.", "Another structure of this formula, one from Alexandria in space group Imma, lies 15 meV per atom below the crystal."]}, "run_times": {"this_property": ["r²SCAN single point with independent-particle optics (10 atoms, 360 k-points, 180-point k-mesh for the optics, 102 bands, k·p interpolation between the k-points): 18 s on 16 vCPUs (AMD EPYC)."]}}